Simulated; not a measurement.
{"material": "ZrSSe (Se–Zr–S from the bottom) on SnSe₂, antiparallel", "series": ["One layer on SnSe₂, antiparallel, on a common lattice: the upper layer changes", "ZrSSe (Se–Zr–S from the bottom) on one layer, antiparallel, on a common lattice: the lower layer changes"], "method": "Plane-wave PAW DFT in VASP, with static nuclei and a dipole correction, for a free-standing stack. It's relaxed in r²SCAN+rVV10 at 380 eV and 12×12 k-points, and again in each of rev-vdW-DF2, optB86b-vdW and LDA, on that method's own lattice. The layers are strained to one lattice, at which their tensions cancel, so there is no moiré. HSE06-D3(BJ) gives single points on the r²SCAN+rVV10 structures, at 350 eV and 9×9 k-points. Levels are generalised Kohn–Sham ones, on the mesh and the lines of symmetry, or for HSE06 on its mesh and at the main method's edges and valleys. Spin–orbit coupling is left out unless it's named, and starts with spin were tried in r²SCAN+rVV10. Each layer's type of structure is assumed, and it may never have been made in that form. The whole upper layer is shifted along the cell's long diagonal, and at each shift only its mean place in the plane is held. Each stacking keeps its symmetry, which in the hollows is threefold. Barriers and stresses are read from a Fourier series through those energies and slopes. Real bilayers switch by moving their walls, so the barrier gives no coercive field. The FFT grids are set by hand, so that compared runs share them, and VASP warns wherever one is under its accurate size.", "definitions": "In the eclipsed stacking the facing anions lie over each other, and the hollow ones are a third and two thirds of the cell's long diagonal from it. A stacking's letters are its planes' sites from the bottom, with capitals for the anions and a space between layers. Two layers are parallel if the sites run the same way from the first plane of each to its second. The binding energy is against the layers alone on the same lattice, per area of one interface, and a spacing is between the facing planes of atoms. The potential's step is the electrostatic potential in the vacuum above less that below, and so is positive where the dipole points up. An electron's vacuum level is that much higher below than above. The polarisation is the dipole per area, which is ε₀ times the step. The moved electrons are those that cross the middle of a gap as the layers are put together.", "known_errors": ["Against measurements, r²SCAN+rVV10's mean absolute error, as a share of their mean, is 16% for the steps of BN's and four dichalcogenides' parallel stacks of 2 to 6 layers (chiefly Wang et al., arXiv:2108.07659, and Cao et al., arXiv:2407.20303; 14 values, mostly too low; 18% in changes between like cases, with 13 of 16 the right way; mark met); 2.8% for a BN bilayer's steps up to 1.7 GPa (arXiv:2609.30491; 5 values, mostly too high; 13% in changes between like cases, with 10 of 10 the right way; mark met); 6% for the splittings at K between the layers of WSe₂ (2 values; 36% in changes between like cases, with 1 of 1 the right way; mark met); 7% for bilayers' shear modes (10 values, mostly too low; 29% in changes between like cases, with 4 of 4 the right way; mark met); 6% for their breathing modes (7 values, mostly too low; 48% in changes between like cases, with 5 of 5 the right way; mark met); 51% for a shear wall's width in WS₂ (Weston et al., arXiv:1911.12664, who don't define it; 1 value, too high; mark missed); 0.3% for hexagonal layers' lattice constants, against their bulk crystals' (11 values, mostly too high; 2.2% in changes between like cases, with 53 of 53 the right way; mark met); 1.6% for the distances between layers' middles, against their bulk crystals' (13 values, mostly too high; 3.4% in changes between like cases, with 67 of 67 the right way; mark met). The marks are our own, and were set beforehand.", "Barriers and binding energies weren't checked against measurements. In an early sample of these bilayers, the bridge's energy differs from the RPA's by 6% (40 cases, and 30% at worst) in r²SCAN+rVV10, and by 77% (40 cases, mostly above, and 124% at worst) in HSE06-D3(BJ). Neither the RPA nor HSE06-D3(BJ) has its own spacings, on which that energy depends steeply.", "The LDA has no long-range dispersion. Its binding energies in an early sample of bilayers differ from r²SCAN+rVV10's by 34% (144 cases, mostly below, and 50% at worst).", "In an early sample, Quantum ESPRESSO differs from VASP by 7% (47 cases, mostly below, and at worst −9.9 against +1.9 mV) in the step, and 11% (56 cases, mostly below, and 18% at worst) in the bridge's energy. Each such percentage is the sum of the differences' sizes over the sum of the values'. A later case can differ by more than the sample's worst.", "A Janus layer's own step differs between the codes through Quantum ESPRESSO's potentials, which were made for PBE. In one MoSSe layer its step is 11% under VASP's with PseudoDojo's and 5% over with SG15's, while harder potentials move VASP's by under 2%.", "Band edges and gaps weren't checked against measurements. These methods' gaps, HSE06's included, are usually under a free layer's quasiparticle gap."], "layers_from_the_bottom": [{"layer": "SnSe₂", "structure": "octahedral (T)", "r²SCAN+rVV10": {"own_lattice_constant_A": 3.816, "strain_percent": -1.11, "size_of_its_own_step_V": 0.0}}, {"layer": "ZrSSe (Se–Zr–S from the bottom)", "structure": "octahedral (T)", "r²SCAN+rVV10": {"own_lattice_constant_A": 3.733, "strain_percent": 1.07, "size_of_its_own_step_V": 0.092}}], "symmetry": "The two hollow stackings aren't related by symmetry, so they can differ in energy, and their dipoles needn't be opposite.", "lattice_constant_A": {"r²SCAN+rVV10": 3.773, "rev-vdW-DF2": 3.772, "optB86b-vdW": 3.766, "LDA": 3.713}, "binding_energy_in_the_lower_hollow_meV_per_A2": {"r²SCAN+rVV10": 16.62, "LDA": 13.17}, "stackings": {"first hollow": {"sites": "AbC AcB", "spacing_A": {"r²SCAN+rVV10": 3.203, "rev-vdW-DF2": 3.091, "optB86b-vdW": 3.098, "LDA": 2.947}, "potential's_step_mV": {"r²SCAN+rVV10": 114.7, "rev-vdW-DF2": 110.4, "optB86b-vdW": 97.6, "LDA": 127.3, "HSE06-D3(BJ)": 117.9}, "upward_force_left_on_the_upper_layer_eV_per_A_per_cell": {"HSE06-D3(BJ)": -0.115}, "electrons_moved_up_1e12_per_cm2": {"r²SCAN+rVV10": [-0.97]}, "shear_mode_of_rigid_layers_per_cm": {"r²SCAN+rVV10": 12.9, "optB86b-vdW": 12.8, "LDA": 12.7}, "breathing_mode_of_rigid_layers_per_cm": {"r²SCAN+rVV10": 29.8, "rev-vdW-DF2": 30.8, "optB86b-vdW": 30.6, "LDA": 32.9}, "gap_eV": {"r²SCAN+rVV10": 0.959, "rev-vdW-DF2": 0.547, "rev-vdW-DF2 with spin–orbit coupling": 0.463, "optB86b-vdW": 0.551, "LDA": 0.447, "HSE06": 1.329}, "valence_and_conduction_edges_against_the_vacuum_above_eV": {"r²SCAN+rVV10": [-6.116, -5.156], "rev-vdW-DF2": [-5.883, -5.336], "rev-vdW-DF2 with spin–orbit coupling": [-5.794, -5.331], "optB86b-vdW": [-5.848, -5.297], "LDA": [-5.826, -5.379], "HSE06": [-6.313, -4.985]}, "their_places": {"r²SCAN+rVV10": ["0.24 of the way from Γ to M, with 99% and 1% on the layers from the bottom", "M, with 37% and 63% on the layers from the bottom"], "rev-vdW-DF2 with spin–orbit coupling": ["Γ, with 94% and 6% on the layers from the bottom", "M, with 38% and 62% on the layers from the bottom"], "HSE06": ["0.24 of the way from Γ to M, with 99% and 1% on the layers from the bottom", "M, with 43% and 57% on the layers from the bottom"]}}, "second hollow": {"sites": "AbC BaC", "energy_over_the_first_hollow_meV_per_cell": {"r²SCAN+rVV10": -9.7, "LDA": -18.5, "HSE06-D3(BJ)": -16.96}, "spacing_A": {"r²SCAN+rVV10": 3.126, "rev-vdW-DF2": 3.006, "optB86b-vdW": 3.014, "LDA": 2.831}, "potential's_step_mV": {"r²SCAN+rVV10": 3.3, "rev-vdW-DF2": -36.0, "optB86b-vdW": -48.0, "LDA": -62.4, "HSE06-D3(BJ)": 22.9}, "upward_force_left_on_the_upper_layer_eV_per_A_per_cell": {"HSE06-D3(BJ)": -0.119}, "electrons_moved_up_1e12_per_cm2": {"r²SCAN+rVV10": [1.57]}, "shear_mode_of_rigid_layers_per_cm": {"r²SCAN+rVV10": 15.8, "optB86b-vdW": 16.3, "LDA": 18.3}, "breathing_mode_of_rigid_layers_per_cm": {"r²SCAN+rVV10": 30.3, "rev-vdW-DF2": 31.4, "optB86b-vdW": 31.2, "LDA": 35.2}, "gap_eV": {"r²SCAN+rVV10": 1.043, "rev-vdW-DF2": 0.608, "rev-vdW-DF2 with spin–orbit coupling": 0.516, "optB86b-vdW": 0.624, "LDA": 0.583, "HSE06": 1.413}, "valence_and_conduction_edges_against_the_vacuum_above_eV": {"r²SCAN+rVV10": [-6.228, -5.185], "rev-vdW-DF2": [-6.029, -5.421], "rev-vdW-DF2 with spin–orbit coupling": [-5.927, -5.41], "optB86b-vdW": [-5.992, -5.369], "LDA": [-5.996, -5.413], "HSE06": [-6.409, -4.996]}, "their_places": {"r²SCAN+rVV10": ["0.24 of the way from Γ to M, with 99% and 1% on the layers from the bottom", "M, with 99% and 1% on the layers from the bottom"], "rev-vdW-DF2 with spin–orbit coupling": ["Γ, with 75% and 25% on the layers from the bottom", "M, with 98% and 2% on the layers from the bottom"], "HSE06": ["0.22 of the way from Γ to M, with 99% and 1% on the layers from the bottom", "M, with 99% and 1% on the layers from the bottom"]}}, "bridge": {"sites": "midway between the hollows", "energy_over_the_first_hollow_meV_per_cell": {"r²SCAN+rVV10": 9.04, "LDA": 5.58, "HSE06-D3(BJ)": 13.81}, "spacing_A": {"r²SCAN+rVV10": 3.259, "LDA": 2.984}, "potential's_step_mV": {"r²SCAN+rVV10": 45.3, "LDA": 10.3, "HSE06-D3(BJ)": 57.5}, "upward_force_left_on_the_upper_layer_eV_per_A_per_cell": {"HSE06-D3(BJ)": -0.111}}, "eclipsed": {"sites": "AbC CbA", "energy_over_the_first_hollow_meV_per_cell": {"r²SCAN+rVV10": 65.98, "LDA": 59.49, "HSE06-D3(BJ)": 108.64}, "spacing_A": {"r²SCAN+rVV10": 3.752, "rev-vdW-DF2": 3.622, "optB86b-vdW": 3.625, "LDA": 3.501}, "potential's_step_mV": {"r²SCAN+rVV10": 4.9, "rev-vdW-DF2": -16.2, "optB86b-vdW": -25.4, "LDA": -38.3, "HSE06-D3(BJ)": 18.2}, "upward_force_left_on_the_upper_layer_eV_per_A_per_cell": {"HSE06-D3(BJ)": -0.093}}}, "sliding_between_the_hollows": {"change_in_the_step_from_the_first_to_the_second_mV": {"r²SCAN+rVV10": -111.4, "rev-vdW-DF2": -146.4, "optB86b-vdW": -145.6, "LDA": -189.7, "HSE06-D3(BJ)": -95.0}, "half_the_change_in_polarisation_pC_per_m": {"r²SCAN+rVV10": 0.493, "rev-vdW-DF2": 0.648, "optB86b-vdW": 0.644, "LDA": 0.84, "HSE06-D3(BJ)": 0.421}, "methods_agree_on_that_change's_sign": "yes", "methods_agree_on_the_lower_hollow": "yes", "barrier_from_the_lower_hollow_meV_per_cell": {"r²SCAN+rVV10": 18.98, "LDA": 24.97}, "barrier_from_the_lower_hollow_meV_per_A2": {"r²SCAN+rVV10": 1.539, "LDA": 2.092}, "barrier_from_the_higher_hollow_meV_per_cell": {"r²SCAN+rVV10": 9.28, "LDA": 6.47}, "largest_shear_stress_out_of_the_lower_hollow_MPa": {"r²SCAN+rVV10": 332.0, "LDA": 443.0}}, "r²SCAN+rVV10_along_the_long_diagonal": {"shift_from_the_eclipsed_stacking_A": [0.0, 1.089, 2.178, 2.723, 3.268, 3.812, 4.357, 5.446], "energy_meV_per_cell": [65.98, 38.98, 0.0, 5.9, 9.04, 0.17, -9.7, 38.12], "spacing_A": [3.752, 3.503, 3.203, 3.241, 3.259, 3.196, 3.126, 3.494], "potential's_step_mV": [4.9, 31.5, 114.7, 89.8, 45.3, 11.1, 3.3, 3.3]}, "r²SCAN+rVV10_structure_in_the_second_hollow": {"cell_A": [[3.2676, -1.8866, 0.0], [3.2676, 1.8866, 0.0], [0.0, 0.0, 24.0]], "fractional_positions": {"Se": "0.0000 0.0000 0.3066; 0.6667 0.6667 0.4394; 0.3333 0.3333 0.5696", "Sn": "0.3333 0.3333 0.3729", "Zr": "0.0000 0.0000 0.6364", "S": "0.6667 0.6667 0.6934"}}, "run_times": ["r²SCAN+rVV10 relaxation in VASP, 15 runs (3 to 6 atoms): 50 to 468 s each on 8 vCPUs (AMD EPYC, Intel Xeon).", "r²SCAN+rVV10 relaxation in VASP, 6 runs (6 atoms): 279 to 873 s each on 16 vCPUs (AMD EPYC, Intel Xeon).", "r²SCAN+rVV10 single point and bands in VASP, 2 runs (6 atoms): 128 to 173 s each on 16 vCPUs (AMD EPYC).", "r²SCAN+rVV10 single points in VASP, 2 runs (6 atoms): 436 to 693 s each on 8 vCPUs (AMD EPYC, Intel Xeon).", "rev-vdW-DF2 relaxation in VASP, 18 runs (3 to 6 atoms): 34 to 584 s each on 8 vCPUs (AMD EPYC, Intel Xeon).", "rev-vdW-DF2 single point and bands in VASP, 2 runs (6 atoms): 139 to 145 s each on 8 vCPUs (AMD EPYC, Intel Xeon).", "rev-vdW-DF2 single point and bands with spin–orbit coupling in VASP, 2 runs (6 atoms): 262 to 681 s each on 16 vCPUs (AMD EPYC, Intel Xeon).", "rev-vdW-DF2 single points in VASP, 2 runs (6 atoms): 243 to 495 s each on 8 vCPUs (AMD EPYC, Intel Xeon).", "optB86b-vdW relaxation in VASP, 18 runs (3 to 6 atoms): 38 to 716 s each on 8 vCPUs (AMD EPYC, Intel Xeon).", "optB86b-vdW single point and bands in VASP, 2 runs (6 atoms): 92 to 117 s each on 8 vCPUs (AMD EPYC, Intel Xeon).", "optB86b-vdW single points in VASP, 2 runs (6 atoms): 224 to 242 s each on 8 vCPUs (Intel Xeon).", "LDA relaxation in VASP, 18 runs (3 to 6 atoms): 20 to 583 s each on 8 vCPUs (AMD EPYC, Intel Xeon).", "LDA single point and bands in VASP, 2 runs (6 atoms): 82 to 252 s each on 8 vCPUs (AMD EPYC).", "LDA single points in VASP, 2 runs (6 atoms): 166 to 179 s each on 8 vCPUs (Intel Xeon).", "HSE06-D3(BJ) single point in VASP, 4 runs (6 atoms): 1,044 to 2,361 s each on 32 vCPUs (AMD EPYC).", "r²SCAN+rVV10 single points with spin in VASP, 2 runs (6 atoms): 317 to 376 s each on 8 vCPUs (AMD EPYC).", "r²SCAN+rVV10 single points of the layers, together and alone, in VASP, 2 runs (6 atoms): 191 to 286 s each on 8 vCPUs (AMD EPYC, Intel Xeon)."]}